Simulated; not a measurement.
{"formula": "BaB2S3O13", "space_group": "Pnma", "property": "point defect", "of": {"defect": "B vacancy"}, "method": {"name": "r²SCAN supercell at one k-point, searched from several starting structures in PBEsol, corrected for its size, and set against HSE06's band edges", "program": "VASP 6.6.1, with our DFT code for the band edges and the permittivity, and pydefect 0.10.1 for the correction"}, "notes": ["Charges from +1 to −3 were calculated, in a supercell of 152 atoms whose images lie 8.9 Å apart. There, at one mean-value k-point, away from Γ, VASP relaxed 43 defect structures with PBEsol, and then, with r²SCAN, the best at each charge that the defect held. A relaxation stops, often at its first step in the second functional, once it is predicted to gain under 4 meV more in the first or 8 meV in the second, and that gain is counted. One that runs out of steps may have up to 50 meV left. The size correction (after Kumagai and Oba) uses a static permittivity of 5.0 to 5.9 by axis.", "Each charge's spin was chosen at a k-point that splits degenerate levels, and in PBEsol unless another came close there, so a higher one may be the true one.", "The remaining notes are on the crystal's structure and ground state.", "The gap in r²SCAN is typically 20 to 30% too narrow, by our tests."], "caution": "Some of these results are doubtful; see the notes after them.", "values": {"stable_charges": null, "transition_levels": null, "formation_energy_with_fermi_level_at_valence_band_top_eV": null, "formation_energy_with_fermi_level_in_mid_gap_eV": null}, "structure": {"cell": {"a": 17.283, "b": 12.519, "c": 4.438}, "sites": [["Ba", "4c", 0.2166, 0.25, 0.0256], ["B", "8d", 0.0816, 0.6502, 0.5624], ["S", "4c", 0.0449, 0.25, 0.6381], ["S", "8d", 0.1497, 0.564, 0.0566], ["O", "4c", 0.0473, 0.25, 0.96], ["O", "4c", 0.1218, 0.25, 0.5081], ["O", "4c", 0.3813, 0.25, 0.0319], ["O", "8d", 0.0013, 0.1526, 0.5199], ["O", "8d", 0.0808, 0.6067, 0.8793], ["O", "8d", 0.1215, 0.5654, 0.3826], ["O", "8d", 0.165, 0.0453, 0.9824], ["O", "8d", 0.2152, 0.6356, 0.0225]], "relaxed_in": "r²SCAN", "starting_structure": "a calculated one from the Materials Project"}, "ground_state": {"method": "r²SCAN", "program": "our DFT code", "energy_above_hull_meV_per_atom": 0, "magnetic_order": "none"}, "notes_on_the_results": {"notes": ["The band edges are HSE06's, by our DFT code, 8.5 eV apart. Aligned by the mean electrostatic potential, HSE06's valence-band top lies 0.87 eV below r²SCAN's, and its conduction-band bottom 0.44 eV above r²SCAN's, whose gap is 7.17 eV with the supercell's settings. Unless it is said below, a deep level stays put while those edges move, so its depth changes by that edge's shift.", "The defect's levels aren't settled, since at a charge of +1 a run didn't finish or didn't settle.", "The study goes on without counting those runs of the defect, so none of the numbers below is settled. As the Fermi level rises through the gap, the defect's charge goes from +1 to 0, then −1, then −2, then −3. (+1/0) lies 0.96 eV above the valence-band top and 7.51 eV below the conduction-band bottom. (0/−1) lies 2.01 eV above the valence-band top and 6.46 eV below the conduction-band bottom. (−1/−2) lies 3.65 eV above the valence-band top and 4.82 eV below the conduction-band bottom. (−2/−3) lies 4.59 eV above the valence-band top and 3.88 eV below the conduction-band bottom.", "At a charge of −3, its 4 nearest O (at first 1.41 to 1.51 Å away) move about 0.35 Å outwards. At a charge of −2, with one unpaired electron and 74% of the atoms' spin on one O, its 4 nearest O (at first 1.41 to 1.51 Å away) move by up to 0.4 Å outwards. At a charge of −1, its 4 nearest O (at first 1.41 to 1.51 Å away) move by up to 0.3 Å outwards and 0.1 Å inwards, and two O have formed a bond of 1.47 Å. At a charge of 0, with one unpaired electron and 81% of the atoms' spin on five O, its 4 nearest O (at first 1.41 to 1.51 Å away) move by up to 0.4 Å outwards and 0.2 Å inwards, and two O have formed a bond of 1.46 Å. At a charge of +1, with two unpaired electrons and 86% of the atoms' spin on eight O, its 4 nearest O (at first 1.41 to 1.51 Å away) move by up to 0.2 Å outwards and 0.1 Å inwards, and two O have formed a bond of 1.38 Å.", "Formation energy, not settled: 1.73 eV with the Fermi level in mid-gap (3.59 eV at the valence-band top and −10.62 eV at the conduction-band bottom), under the conditions of growth that favour the defect most, with a chemical potential, counted from the element at 0 K, of −5.11 eV for B, in equilibrium with O₂ gas at 1000 K and 1 bar, solid BaSO₄ from the Materials Project and solid BaS₄O₁₃ from the Materials Project. Under the conditions that favour it least, it costs 1.33 eV more. Where the energy is below zero, the defect would form until it had moved the Fermi level.", "At a charge of −3 the defect can capture a hole from the valence-band top, which frees 4.59 eV. Its luminescence isn't settled, since its levels aren't, so these numbers are only for information. The atoms then move, by 4.0 amu^½ Å in mass-weighted distance, and give 1.25 eV to phonons, so the emission peaks at 3.34 eV. Of that relaxation, 0.34 eV is the correction for the cell's size, mostly for the ions' polarisation beyond it. The motion and its forces are only those within the cell. By the forces that set off that motion, the phonons' mean energy is 72 meV, and so the Huang–Rhys factor is 17. That makes the band 0.71 eV wide at half its height in the cold, and 0.75 eV at 300 K. The two states' parabolas cross 2.2 eV up, which is the classical barrier to capture without light. Any error in HSE06's gap passes into these energies.", "At a charge of +1 and −1 at least one starting structure didn't settle, or rearranged the whole cell, and is left out. At a charge of −1 or above, the vacancy's holes can bond the anions around it in many ways. So further starting structures brought those anions together, or moved one towards the empty site. The most promising new structures, if any, were also relaxed in r²SCAN, and count where it finds them clearly lower. A still lower one isn't ruled out."], "on_the_method": {"known_error": "This sort of defect wasn't checked systematically, but donors' levels deeper than 0.1 eV were 0.4 eV from measured ones on average, and anion vacancies' 0.6 eV; formation energies were 0.5 eV off for Schottky and Frenkel pairs, nearly all in halides, and a like calculation of neutral oxygen vacancies was 0.8 eV off."}}, "run_times": {"this_property": ["Our DFT code, r²SCAN single point (76 atoms, 12 k-points): 18 s on 16 vCPUs (AMD EPYC).", "Our DFT code, HSE06 single point with band energies (76 atoms, 6 k-points, bands at 1 k-point): 4.3 min on 32 vCPUs (AMD EPYC).", "Our DFT code, r²SCAN single point with band energies (76 atoms, 24 k-points, bands at 4 k-points): 21 s on 16 vCPUs (AMD EPYC).", "Our DFT code, r²SCAN DFPT Γ-point phonons, permittivity and Born charges with their ground state (76 atoms, 12 k-points, further k-points of its own for the field's response): 6.2 min on 16 vCPUs (AMD EPYC).", "pydefect, finite-size charge corrections, 44 runs: 2 to 9 s each on 4 vCPUs, summing to 3.6 min.", "Its runs, timed or not, include those on the perfect crystal, and any on an element, but not those behind its hull of competing phases."]}}